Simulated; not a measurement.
{"formula": "Hf2ON2", "space_group": "P1", "property": "Bader charges", "method": {"name": "r²SCAN, with Bader's analysis of the density", "program": "our DFT code", "known_error": "In our tests on over 100 crystals, our DFT code's and VASP's mean charges of an element differed by 0.01 e in the median, and by about 0.3 e at most, in perchlorates, where our DFT code's match a calculation with all the electrons."}, "notes": ["Sites are numbered by element in the order of the structure's list, and are given only where an element's atoms differ by 0.05 e or more.", "A Bader charge is not an oxidation state: in a salt it's usually smaller, and in an alloy it also counts how the atoms share the space.", "Our own script averages the atoms' charges, and gives any maximum of the density on a bond between two like atoms of a non-metal or metalloid to those atoms.", "The values leave out spin–orbit coupling.", "The remaining notes are on the crystal's structure and ground state.", "The gap in r²SCAN is typically 20 to 30% too narrow, by our tests."], "caution": "The crystal's structure or ground state is in some doubt; see the notes after the results.", "structure": {"cell": {"a": 8.696, "b": 8.695, "c": 8.701, "alpha": 109.56, "beta": 109.46, "gamma": 109.19}, "sites": [["Hf", "1a", 0, 0, 0], ["Hf", "1a", 0.0008, 0.4914, 0.4952], ["Hf", "1a", 0.0352, 0.7178, 0.2489], ["Hf", "1a", 0.2148, 0.1774, 0.4605], ["Hf", "1a", 0.245, 0.4578, 0.2204], ["Hf", "1a", 0.2533, 0.9574, 0.7152], ["Hf", "1a", 0.2864, 0.7607, 0.9667], ["Hf", "1a", 0.4645, 0.2104, 0.1856], ["Hf", "1a", 0.5008, 0.9369, 0.4367], ["Hf", "1a", 0.5074, 0.4354, 0.9271], ["Hf", "1a", 0.5362, 0.7186, 0.7429], ["Hf", "1a", 0.7152, 0.6783, 0.473], ["Hf", "1a", 0.74, 0.4653, 0.7131], ["Hf", "1a", 0.7601, 0.9779, 0.215], ["Hf", "1a", 0.7947, 0.2529, 0.9665], ["Hf", "1a", 0.9599, 0.2149, 0.6832], ["O", "1a", 0.0276, 0.5007, 0.771], ["O", "1a", 0.2183, 0.2021, 0.7306], ["O", "1a", 0.2302, 0.6878, 0.1609], ["O", "1a", 0.4872, 0.4762, 0.1755], ["O", "1a", 0.5146, 0.6919, 0.9967], ["O", "1a", 0.5175, 0.1945, 0.9502], ["O", "1a", 0.7722, 0.9303, 0.4576], ["O", "1a", 0.9795, 0.7493, 0.4805], ["N", "1a", 0.0168, 0.4604, 0.2546], ["N", "1a", 0.029, 0.2323, 0.9449], ["N", "1a", 0.2064, 0.9539, 0.9406], ["N", "1a", 0.269, 0.2428, 0.2661], ["N", "1a", 0.282, 0.7242, 0.7058], ["N", "1a", 0.2946, 0.9729, 0.4887], ["N", "1a", 0.4765, 0.4342, 0.6744], ["N", "1a", 0.4808, 0.7059, 0.4833], ["N", "1a", 0.5206, 0.0052, 0.2272], ["N", "1a", 0.7093, 0.1929, 0.6785], ["N", "1a", 0.7215, 0.4238, 0.4407], ["N", "1a", 0.7319, 0.0024, 0.9775], ["N", "1a", 0.7804, 0.51, 0.989], ["N", "1a", 0.7987, 0.7389, 0.7478], ["N", "1a", 0.9749, 0.919, 0.2021], ["N", "1a", 0.9899, 0.238, 0.4498]], "relaxed_in": "r²SCAN", "starting_structure": "a calculated one from the Materials Project"}, "values": {"mean_charges_e": {"Hf": 2.51, "O": -1.42, "N": -1.8}, "charges_of_unlike_sites_e": {"Hf1": 2.46, "Hf2": 2.49, "Hf3": 2.54, "Hf4": 2.49, "Hf5": 2.52, "Hf6": 2.56, "Hf7": 2.54, "Hf8": 2.51, "Hf9": 2.49, "Hf10": 2.57, "Hf11": 2.47, "Hf12": 2.53, "Hf13": 2.49, "Hf14": 2.51, "Hf15": 2.47, "Hf16": 2.55}, "mean_basin_volumes_Å3": {"Hf": 10.7, "O": 13.1, "N": 14.4}}, "ground_state": {"method": "r²SCAN", "program": "our DFT code", "energy_above_hull_meV_per_atom": 5, "magnetic_order": "none"}, "notes_on_the_results": {"notes": ["The remaining notes are on the crystal's structure and ground state.", "The crystal lies 5 meV per atom above another structure of this formula, one from the Materials Project in space group P1 too but with its atoms arranged differently."]}, "run_times": {"this_property": ["Our DFT code, r²SCAN single point with Bader charges (40 atoms, 96 k-points): 97 s on 16 vCPUs (AMD EPYC)."]}}